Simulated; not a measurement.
{"subject": "Segregation of Al in place of Si to the (114)[1-10] symmetric tilt boundary of MoSi2 (C11b)", "series": ["Guests in place of Si at the (114)[1-10] symmetric tilt boundary of MoSi2 (C11b), in which the guest changes", "Al in place of Si at the grain boundaries of MoSi2 (C11b), in which the boundary changes"], "method": "Plane-wave PAW r²SCAN, at a cutoff of 450 eV, with no spin–orbit coupling, zero-point energy or entropy. The periodic cell has 144 sites and one guest for every 0.81 nm² of the boundary, 9.1 Å from its images. Its size is fixed, and its second boundary, whose atoms are held, is 12.0 Å away. The learned potential PET-MAD proposed forms at the boundary from 63 starts. r²SCAN relaxed 8 of those forms, mostly the likeliest to be lowest. The perfect crystal, in a cell of 81 sites, was searched likewise. Throughout, the perfect crystal included, the guest replaces one Si atom. It may prefer another sort of site, which isn't compared here. A guest beside a vacancy wasn't tried, and a large one may lie lower there. Relaxations ran to 0.015 eV/Å, looser than the program's default, on 4 k-points with a Gaussian smearing of 0.25 eV. Each energy is a single point on 29 k-points, at a smearing of 0.15 eV, with a search for lower electronic states, extrapolated to no smearing. In those the program solves a few k-points and interpolates to the rest, which isn't its default, and the search's trials take a coarser mesh. The other cells' meshes are about as dense. The other methods are such single points on r²SCAN's lowest structures, scaled to their own volume of MoSi2: PBEsol (300 eV, lengths × 0.9978) and RPBE (300 eV, lengths × 1.0101). Neighbours are an element's atoms up to 1.25 times as far as its nearest. A segregation energy is a form's energy less that of the guest's lowest form in the perfect crystal, so a negative one means that the boundary binds it. The perfect crystal's lowest form was also relaxed in r²SCAN in a cell of 432 sites. That changes its lowest energy by -0.05 eV in r²SCAN, -0.03 eV in PBEsol and -0.03 eV in RPBE, and the segregation energies count from there. Whether the guest would dissolve or precipitate isn't tested.", "known_errors": "In our tests on 6 cases in conducting compounds, twice the area moved the lowest segregation energy by 0.03 eV on average (3% of the mean size, and at most 0.05 eV), and the change in the work of separation by 0.02 eV on average (2% of the mean size, and at most 0.03 eV). Harder searches on other potentials found a form over 0.05 eV lower, in the bulk or at the boundary, in 1 of 20 random cases, and on the faces in 1 of 20. The wider cells were of NiAl, RuAl and TiN, the searches were in those, ZrN and TaN, and neither had a silicide or an antisite. In MoSi2 and WSi2 a defect's energy can converge slowly with the cell's size. So a weak binding's sign may differ at a lower coverage. ", "lab_check": "Too few measurements could be compared to pass or fail our segregation energies in conducting compounds. Against the only one, a loosely measured free energy in NiAl, r²SCAN bound the guest too strongly, by 438% of the measured size.", "clean_boundary": {"method": "r²SCAN", "crystal": "C11b", "disorientation_deg": 81.73, "energy_J_m2": 1.927, "excess_volume_A": 0.18, "work_of_separation_J_m2": 3.55, "roomiest_hole_radius_A": 2.0, "roomiest_hole_radius_in_the_bulk_A": 1.73, "repeat_in_coincidence_cells": 1, "found_by": "A search of 1,201 trials on interatomic potentials, ranked by the learned PET-MAD, varied the grains' slide, the boundary's number of atoms and its repeat, at the crystal's composition. r²SCAN relaxed the lowest candidates, and this is the lowest of those that ended soundly, or the simplest that ties with it."}, "in_the_perfect_crystal": [{"form": "in place of Si", "r²SCAN": {"site_without_the_guest": {"neighbours": "9 Si at a mean 2.88 Å and 5 Mo at a mean 2.60 Å", "Voronoi_volume_A3": 13.4}, "guest_to_neighbours_A": {"Si": [2.58, 2.62, 2.62, 2.62, 2.62, 3.18, 3.18, 3.18, 3.18], "Mo": [2.64, 2.66, 2.66, 2.66, 2.66]}, "guest_Voronoi_volume_A3": 13.6, "largest_move_of_the_host_A": 0.04, "guest_Bader_charge_e": 1.96}}], "at_the_boundary": [{"form": "in place of Si, 1.0 Å from the plane (the roomiest site)", "such_places_per_nm2": 3.69, "r²SCAN": {"site_without_the_guest": {"neighbours": "3 Si at a mean 2.56 Å and 5 Mo at a mean 2.65 Å", "Voronoi_volume_A3": 14.9}, "guest_to_neighbours_A": {"Si": [2.35, 2.7, 2.78, 2.89], "Mo": [2.58, 2.64, 2.68, 2.88, 2.9]}, "guest_Voronoi_volume_A3": 15.6, "largest_move_of_the_host_A": 0.19, "guest_Bader_charge_e": 1.61, "segregation_energy_eV": -0.03}}, {"form": "in place of Si, 2.6 Å from the plane", "such_places_per_nm2": 3.69, "r²SCAN": {"site_without_the_guest": {"neighbours": "5 Si at a mean 2.58 Å and 5 Mo at a mean 2.61 Å", "Voronoi_volume_A3": 13.2}, "guest_to_neighbours_A": {"Si": [2.54, 2.58, 2.58, 2.61, 2.61, 3.13, 3.16], "Mo": [2.62, 2.63, 2.68, 2.68, 2.7]}, "guest_Voronoi_volume_A3": 13.5, "largest_move_of_the_host_A": 0.06, "guest_Bader_charge_e": 1.96, "segregation_energy_eV": -0.01}}, {"form": "in place of Si, 3.0 Å from the plane", "such_places_per_nm2": 3.69, "r²SCAN": {"site_without_the_guest": {"neighbours": "5 Mo at a mean 2.62 Å and 9 Si at a mean 2.86 Å", "Voronoi_volume_A3": 13.4}, "guest_to_neighbours_A": {"Si": [2.56, 2.61, 2.61, 2.63, 2.63, 3.06, 3.11, 3.17, 3.19], "Mo": [2.63, 2.64, 2.67, 2.69, 2.73]}, "guest_Voronoi_volume_A3": 13.7, "largest_move_of_the_host_A": 0.07, "guest_Bader_charge_e": 1.95, "segregation_energy_eV": -0.01}}, {"form": "in place of Si, 1.6 Å from the plane", "such_places_per_nm2": 3.69, "r²SCAN": {"site_without_the_guest": {"neighbours": "6 Si at a mean 2.61 Å and 4 Mo at a mean 2.60 Å", "Voronoi_volume_A3": 13.4}, "guest_to_neighbours_A": {"Si": [2.41, 2.55, 2.59, 2.59, 2.66, 2.78], "Mo": [2.59, 2.62, 2.62, 2.83]}, "guest_Voronoi_volume_A3": 13.6, "largest_move_of_the_host_A": 0.07, "guest_Bader_charge_e": 1.9, "segregation_energy_eV": 0.06}}, {"form": "in place of Si, 3.1 Å from the plane", "such_places_per_nm2": 3.69, "r²SCAN": {"site_without_the_guest": {"neighbours": "5 Si at a mean 2.60 Å and 5 Mo at a mean 2.59 Å", "Voronoi_volume_A3": 13.2}, "guest_to_neighbours_A": {"Si": [2.52, 2.56, 2.58, 2.67, 2.68, 3.12, 3.14], "Mo": [2.62, 2.62, 2.64, 2.67, 2.67]}, "guest_Voronoi_volume_A3": 13.4, "largest_move_of_the_host_A": 0.06, "guest_Bader_charge_e": 2.0, "segregation_energy_eV": 0.1}}, {"form": "in place of Si, 0.2 Å from the plane", "such_places_per_nm2": 3.69, "r²SCAN": {"site_without_the_guest": {"neighbours": "5 Si at a mean 2.47 Å and 3 Mo at a mean 2.55 Å", "Voronoi_volume_A3": 13.2}, "guest_to_neighbours_A": {"Si": [2.33, 2.37, 2.51, 2.52, 2.66], "Mo": [2.53, 2.58, 2.68, 3.14]}, "guest_Voronoi_volume_A3": 13.6, "largest_move_of_the_host_A": 0.07, "guest_Bader_charge_e": 1.96, "segregation_energy_eV": 0.1}}, {"form": "in place of Si, 1.7 Å from the plane (the tightest site)", "such_places_per_nm2": 3.69, "r²SCAN": {"site_without_the_guest": {"neighbours": "5 Si at a mean 2.57 Å and 5 Mo at a mean 2.61 Å", "Voronoi_volume_A3": 13.1}, "guest_to_neighbours_A": {"Si": [2.37, 2.45, 2.53, 2.63, 2.8], "Mo": [2.56, 2.62, 2.65, 2.73, 2.74]}, "guest_Voronoi_volume_A3": 13.4, "largest_move_of_the_host_A": 0.06, "guest_Bader_charge_e": 1.99, "segregation_energy_eV": 0.13}}], "lowest_form": {"segregation_energy_eV": {"r²SCAN": -0.03, "PBEsol": -0.11, "RPBE": -0.08}, "agreement": "In PBEsol and RPBE the boundary binds the guest. In r²SCAN the value is within 0.05 eV of zero. They span 0.08 eV, or 73% of the largest."}, "cohesion": {"method": "The cell is parted at the weakest cut that was found for the clean boundary (others may be as weak) by 13 Å of vacuum, with a dipole correction, and relaxed. The change in the work of separation is the guest's energy on the faces less that in its lowest form at the boundary (Rice and Wang's measure), so a positive one strengthens it and a negative one embrittles it. This is ideal brittle parting, with no plasticity, and it matters only as far as the guest gathers there. r²SCAN relaxed 4 of the potential's forms on the faces.", "lab_check": "Too few measurements could be compared to pass or fail our changes to cohesion in conducting compounds. r²SCAN had the right sign for 0 of 2 guests that mechanical tests find to strengthen NiAl's boundaries, or for 2 of 2 with the guest left where the cut finds it. No other compound was checked.", "doubts": ["Some of these results are doubtful; see the notes after them."], "with_the_guest_in_its_lowest_form_on_or_just_under_either_face": {"form": "in place of Si, 0.1 Å beyond the outermost plane of a face that ends in Mo and Si", "r²SCAN": {"site_without_the_guest": {"neighbours": "4 Si at a mean 2.62 Å and 2 Mo at a mean 2.52 Å"}, "guest_to_neighbours_A": {"Mo": [2.53, 2.71], "Si": [2.54, 2.62, 2.71, 2.96, 3.1]}, "largest_move_of_the_host_A": 0.12, "guest_Bader_charge_e": 1.19, "change_in_work_function_eV": -0.02, "segregation_energy_eV": -0.06}, "change_in_work_of_separation_eV_per_guest": {"r²SCAN": -0.02, "PBEsol": -0.09, "RPBE": 0.0}, "at_this_coverage": {"r²SCAN": {"J_m2": 0.0, "percent_of_the_clean_work": -0.1}}, "agreement": "In PBEsol it lowers the work of separation of the boundary. In r²SCAN and RPBE the value is within 0.05 eV of zero. They span 0.09 eV, or 100% of the largest."}, "with_the_guest_left_where_that_cut_finds_it": {"form": "in place of Si, 0.7 Å beneath the outermost plane of a face that ends in Mo and Si, though open to the vacuum", "r²SCAN": {"site_without_the_guest": {"neighbours": "4 Si at a mean 2.63 Å and 4 Mo at a mean 2.58 Å"}, "guest_to_neighbours_A": {"Si": [2.65, 2.65, 2.76, 2.77, 3.21, 3.22], "Mo": [2.68, 2.69, 2.69, 2.69]}, "largest_move_of_the_host_A": 0.57, "guest_Bader_charge_e": 1.33, "change_in_work_function_eV": -0.01, "segregation_energy_eV": 0.16}, "change_in_work_of_separation_eV_per_guest": {"r²SCAN": 0.19, "PBEsol": 0.17, "RPBE": 0.21}, "at_this_coverage": {"r²SCAN": {"J_m2": 0.04, "percent_of_the_clean_work": 1.1}}, "agreement": "The methods agree on the sign. In r²SCAN, PBEsol and RPBE it raises the work of this parting, which isn't the easiest. They span 0.04 eV, or 19% of the largest."}, "notes_on_the_results": {"doubts": ["In r²SCAN, on the faces, the cell without the guest is magnetic, which may be an artefact.", "So its faces are metastable, and the value of a guest that disturbs them is unsure by up to about 0.4 eV."]}}, "structure": {"about": "The lowest form at the boundary, relaxed in r²SCAN, in Å, from the guest outwards. The boundary is normal to z.", "cell": [[6.792, -5.982, 0.0], [6.792, 5.982, 0.0], [0.0, 0.0, 24.034]], "atoms": "Al 0.00 0.00 0.00; Si 2.03 -1.08 -0.49; Mo -2.10 0.82 1.25; Mo 0.36 2.60 -0.33; Mo -1.66 0.77 -1.96; Si 0.21 1.62 2.15; Si 0.26 -2.64 0.84; Mo 0.24 -0.92 2.72; Si -2.64 -1.02 -0.58; Mo 2.48 0.82 1.25; Si -1.99 -1.73 1.73; Si 0.45 -2.76 -1.52; Si 0.60 1.49 -2.80; Si -1.61 -1.84 -2.50; Mo 2.90 0.74 -1.92; Si 2.54 -1.76 1.78; Mo 0.61 -1.02 -3.43; Mo -1.89 -3.43 -0.32; Si -1.99 3.32 0.83; Si -1.83 3.19 -1.56; Si -2.03 -0.05 3.68; Si 2.51 3.32 0.84; Si 2.91 -1.84 -2.51; Mo 2.69 -3.47 -0.34; Si 2.67 3.17 -1.54; Si 2.49 -0.05 3.68; Si -4.49 0.07 0.18; Si -2.03 2.50 3.24; Si 0.26 4.23 1.75; Si 4.59 0.08 0.17; Si -1.65 -0.14 -4.37; Si 0.22 0.82 4.68; Si 0.22 -3.48 3.24; Si 2.48 2.50 3.24; Si -1.64 2.40 -3.93; Si 0.65 4.16 -2.50; Si -0.34 4.97 -0.55; Si -3.92 1.50 -2.83; Si -4.30 1.64 2.20; Mo -4.30 -0.91 2.70; Si 2.88 -0.14 -4.36; Mo 0.19 -5.15 1.25; Mo -3.92 -1.03 -3.43; Mo -2.05 -2.61 4.18; Si 0.62 -3.58 -3.92; Mo 0.22 3.37 4.18; Si 2.89 2.39 -3.92; Si 0.62 0.72 -5.36; Si 0.22 -1.75 5.16; Si 4.74 1.65 2.20; Mo 2.49 -2.62 4.19; Si -1.65 -4.49 -2.80; Mo 4.76 -0.91 2.71; Mo 0.65 -5.22 -1.92; Mo -1.65 -2.73 -4.87; Mo 0.62 3.26 -4.87; Si 0.62 -1.85 -5.83; Mo -2.05 1.66 5.66; Mo 5.13 -1.02 -3.44; Mo 2.88 -2.73 -4.88; Mo 2.48 1.66 5.66; Si -4.31 0.81 4.69; Si -2.05 -0.91 6.19; Si -3.91 0.71 -5.37; Si 4.75 0.82 4.69; Si 2.48 -0.91 6.19; Mo -1.64 1.55 -6.37; Si -4.31 -1.76 5.16; Si 0.22 2.50 6.66; Mo 0.22 -4.32 5.66; Si -1.64 -1.01 -6.86; Mo 0.22 -0.04 7.15; Mo 2.89 1.55 -6.36; Si 4.75 -1.76 5.16; Si -3.91 -1.86 -5.83; Si -1.64 4.13 -5.83; Si 5.15 0.71 -5.36; Si 2.89 -1.01 -6.86; Si -6.56 -0.05 3.68; Si -6.17 -0.13 -4.36; Si 0.62 2.40 -7.33; Mo 0.62 -4.43 -6.37; Si -2.05 -3.48 6.66; Mo 0.63 -0.16 -7.84; Si 2.48 -3.48 6.66; Si 0.22 5.07 6.19; Si 0.21 -2.63 7.66; Si -1.64 -3.59 -7.33; Mo -4.31 -0.04 7.15; Si -2.06 0.82 8.10; Si 0.62 4.97 -6.86; Si 2.47 0.82 8.10; Mo 4.75 -0.04 7.15; Si -2.05 3.35 7.66; Si -3.91 2.40 -7.33; Si 2.48 3.35 7.66; Mo -3.90 -0.16 -7.85; Si 0.62 -2.72 -8.34; Si -1.64 0.71 -8.78; Mo -2.04 -1.74 8.60; Si -1.65 3.26 -8.35; Mo 2.49 -1.74 8.60; Si 2.89 0.71 -8.78; Si 0.21 1.73 9.21; Mo 5.15 -0.16 -7.85; Si 2.88 3.26 -8.34; Si 0.18 -0.93 9.52; Mo 0.22 4.24 8.60; Si 0.21 -5.16 8.10; Mo -1.64 -1.87 -9.32; Mo 2.88 -1.87 -9.32; Si 0.63 1.56 -9.83; Mo 0.62 4.12 -9.32; Si 0.62 -5.27 -8.78; Si -4.32 1.73 9.21; Si 0.59 -1.03 -10.28; Si 4.74 1.73 9.21; Si -4.35 -0.93 9.52; Mo -2.08 2.47 10.09; Si -1.84 0.04 10.47; Si 4.71 -0.93 9.52; Mo 2.45 2.47 10.09; Si -3.90 1.56 -9.83; Mo 0.18 -3.51 10.09; Si 2.68 0.04 10.47; Si -1.63 -4.42 -9.82; Si -3.94 -1.03 -10.28; Mo -1.60 2.39 -10.77; Si -1.66 -0.12 -11.18; Mo 0.66 -3.59 -10.77; Mo 2.93 2.39 -10.77; Si 5.12 -1.03 -10.28; Si 2.87 -0.12 -11.18; Si 1.22 -1.74 11.44; Mo 0.47 0.66 11.69; Si -3.31 -1.74 11.44; Si -1.04 4.24 11.44; Si -6.37 0.04 10.47; Si -1.46 -2.86 -11.85; Si 0.81 3.13 -11.85; Mo -4.05 0.66 11.69; Si 3.07 -2.86 -11.85; Mo 5.00 0.66 11.69; Si -6.19 -0.12 -11.18"}, "run_times": ["relaxations with the learned potential PET-MAD, which propose the guest's sites, 3 runs (81 to 144 atoms): 56 to 429 s each on 16 vCPUs (AMD EPYC, Intel Xeon).", "r²SCAN relaxation, 17 runs (81 to 144 atoms): 33 to 10,399 s each on 8 vCPUs (AMD EPYC, Intel Xeon).", "r²SCAN single point, with a search for lower electronic states, in the DFT code, 4 runs (81 atoms): 231 to 308 s each on 8 vCPUs (AMD EPYC).", "PBEsol stresses of the perfect crystal, for its lattice, in the DFT code (3 atoms): 20 s on 16 vCPUs (AMD EPYC).", "PBEsol single point, with a search for lower electronic states, in the DFT code, 4 runs (81 atoms): 78 to 132 s each on 8 vCPUs (AMD EPYC).", "RPBE stresses of the perfect crystal, for its lattice, in the DFT code (3 atoms): 19 s on 16 vCPUs (AMD EPYC).", "RPBE single point, with a search for lower electronic states, in the DFT code, 4 runs (81 atoms): 91 to 137 s each on 8 vCPUs (AMD EPYC).", "r²SCAN single point, with a search for lower electronic states, in the DFT code, 13 runs (144 to 432 atoms): 25 to 81 s each on one H100.", "PBEsol single point, with a search for lower electronic states, in the DFT code, 5 runs (144 to 432 atoms): 16 to 35 s each on one H100.", "PBEsol single point, with a search for lower electronic states, in the DFT code, 2 runs (144 atoms): 15 to 22 s each on one H200.", "RPBE single point, with a search for lower electronic states, in the DFT code, 6 runs (144 to 432 atoms): 24 to 60 s each on one H100.", "r²SCAN relaxation, in which at least one calculation stopped for want of memory, 4 runs: 534 to 1,014 s each on 8 vCPUs (AMD EPYC).", "r²SCAN relaxation, 5 runs (144 to 432 atoms): 15 to 35 s each on one H100.", "RPBE single point, with a search for lower electronic states, in the DFT code (144 atoms): 39 s on one H200.", "rev-vdW-DF2 stresses of the perfect crystal, for its lattice, in the DFT code (3 atoms): 36 s on 16 vCPUs (Intel Xeon).", "rev-vdW-DF2 single point, with a search for lower electronic states, in the DFT code, 2 runs (81 atoms): 112 to 135 s each on 8 vCPUs (AMD EPYC).", "rev-vdW-DF2 single point, with a search for lower electronic states, in the DFT code, 2 runs (432 atoms): 21 to 34 s each on one H100."]}